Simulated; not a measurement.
{"formula": "BiBeF5", "space_group": "C2/c", "property": "electric field gradients and quadrupole couplings", "method": {"name": "r²SCAN", "program": "dft", "known_error": "In our tests on 74 crystals, 83 quadrupole couplings of various elements lay typically 10% from the measured ones, and within 25% four times in five, though small ones can be far off."}, "notes": ["The gradients are for atoms at rest. Vzz is the tensor's principal value of largest size. A coupling is the size of eQVzz/h, for the isotope's tabulated quadrupole moment Q (Stone, IAEA, INDC(NDS)-0833, 2021, and for Bi arXiv:2503.19488). A site's number counts its element's sites in the structure's order. The gradients are calculated with harder PAW data than usual, which can change the gradients at elements other than Bi by about a tenth.", "Spin–orbit coupling is left out, which can move the gradients at and beside Bi. In our tests it moved some heavy elements' by next to nothing, and Bi's in Bi₂Se₃ by over half.", "The remaining notes are on the crystal's structure and ground state.", "Without spin–orbit coupling, the gap in r²SCAN of a compound of Pb, Bi or Po can be far wider than the real one, as it is in PbTe and Bi₂Te₃.", "With spin–orbit coupling a gap in r²SCAN is usually too narrow, so it needn't be nearer the real one than the gap without."], "structure": {"cell": {"a": 8.34, "b": 7.389, "c": 8.183, "beta": 117.33}, "sites": [["Bi", "4c", 0.25, 0.25, 0], ["Be", "4e", 0, 0.1551, 0.25], ["F", "4e", 0, 0.6573, 0.25], ["F", "8f", 0.1044, 0.2738, 0.1752], ["F", "8f", 0.1358, 0.0331, 0.4091]], "relaxed_in": "r²SCAN", "starting_structure": "a calculated one from the Alexandria database"}, "values": {"sites": {"Bi": {"Vzz_1e21_V_per_m2": -13.1, "asymmetry": 0.75, "Vzz_axis": "at 20° to its shortest bond (to F)", "isotope": "209Bi", "quadrupole_coupling_size_MHz": 134, "highest_NQR_line_MHz": 21.3}, "Be": {"Vzz_1e21_V_per_m2": -0.064, "asymmetry": 0.26, "isotope": "9Be", "quadrupole_coupling_size_MHz": 0.081, "highest_NQR_line_MHz": 0.041}, "F1": {"Vzz_1e21_V_per_m2": 8.87, "asymmetry": 0.08}, "F2": {"Vzz_1e21_V_per_m2": 8.58, "asymmetry": 0.27}, "F3": {"Vzz_1e21_V_per_m2": 8.99, "asymmetry": 0.12}}}, "ground_state": {"method": "r²SCAN", "program": "dft", "energy_above_hull_meV_per_atom": 83, "magnetic_order": "none"}, "notes_on_the_results": {"notes": ["By Löwdin's projections, Bi's p orbital along the axis of Vzz holds 0.40 electrons, and the two across it 0.37 each on average. These counts move charge from anions to cations, so they compare only between sites with like neighbours, and to about 0.03 electron. In our tests an imbalance of under 0.2 electron followed the gradient poorly."]}, "run_times": {"this_property": ["r²SCAN single point with electric field gradients (14 atoms, 180 k-points, 800 eV cutoff): 42 s on 4 vCPUs (Intel Xeon).", "r²SCAN single point (14 atoms, 180 k-points): 35 s on 4 vCPUs (Intel Xeon).", "Together these used 5.1 vCPU-minutes."]}}